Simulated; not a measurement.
{"formula": "Sc11Si10", "space_group": "I4/mmm", "property": "surface energy and work function", "of": {"face": "(1 0 1)", "terminations": ["Sc, with 2 Si at 0.28 Å beneath it as cut", "2 Sc, with 2 Si at 0.13 Å beneath it as cut"]}, "method": {"name": "r²SCAN on a slab", "program": "dft", "known_error": "In our r²SCAN tests, work functions were 0.2 eV too low on average and up to 0.7 (37 faces of 16 crystals), and five elements' mean surface energies within 21% of measurement; compounds' are untested."}, "notes": ["The surface stress is rough: in our test on one face of a metal, it went from 0.8 to 1.9 N/m with the mesh and the thickness.", "The cut breaks 29.3 Sc–Si (2.68 to 3.16 Å), 17.4 Sc–Sc (3.11 to 3.60 Å) and 2.2 Si–Si (2.40 Å) bonds per nm², for the two new faces together.", "The slab's two sides differ, so its energy and stress are their means, and any pair of numbers is in the order of the terminations.", "The slab is bare and stoichiometric. A learned potential (PET-OMat) chose its cut and starting positions, from which r²SCAN relaxed it, with its middle held. A reconstruction may have been missed, and no other thickness was tried."], "values": {"mean_surface_energy_J_per_m2": 1.43, "work_function_eV": [3.98, 3.35], "mean_tensile_surface_stress_averaged_over_directions_N_per_m": 1.7, "outer_atoms_move_out_from_slab_middle_A": [{"Sc": -0.16}, {"Sc": 0.09}]}, "structure": {"cell": {"a": 10.12, "c": 15.104}, "sites": [["Sc", "4e", 0, 0, 0.3371], ["Sc", "8h", 0.1812, 0.1812, 0], ["Sc", "16n", 0, 0.2517, 0.1883], ["Sc", "16n", 0, 0.3236, 0.3972], ["Si", "4d", 0, 0.5, 0.25], ["Si", "4e", 0, 0, 0.109], ["Si", "8h", 0.3813, 0.3813, 0], ["Si", "8i", 0.3667, 0, 0], ["Si", "16m", 0.2086, 0.2086, 0.3186]], "relaxed_in": "r²SCAN", "starting_structure": "a guess, made by putting other elements into another crystal's structure, and relaxing or resizing it with learned potentials", "slab": {"atoms": 84, "thickness_A": 16.8, "surface_cell": {"a": 10.12, "b": 10.4, "gamma": 119.1}}}, "ground_state": {"method": "r²SCAN", "program": "dft", "energy_above_hull_meV_per_atom": 51, "magnetic_order": "none"}, "notes_on_the_results": {"notes": ["Another cut of this face gives 1.5 J/m², as the mean of its two sides."]}, "run_times": {"this_property": ["The learned potential PET-OMat, first guess at the structure, which DFT may not use (42 atoms): 9 s on 4 vCPUs (AMD EPYC).", "The learned potential PET-OMat, screening and relaxations of candidate slabs, 5 runs: from 58 s (at most 112 atoms, 1 face) to 4.9 min (at most 200 atoms, 8 faces) on 16 vCPUs, summing to 10 min.", "r²SCAN relaxation in a fixed cell, 6 runs (84 atoms, 16 k-points, cell with vacuum): from 79 s (7 steps) to 2.9 min (6 steps) on 16 vCPUs, summing to 12 min.", "r²SCAN single point, 9 runs: from 56 s (42 atoms, 324 k-points) to 3.0 min (84 atoms, 36 k-points, cell with vacuum) on 16 vCPUs, summing to 16 min.", "Together these used 10 vCPU-hours.", "These runs were for 6 cuts of its faces together."]}}